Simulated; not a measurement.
{"formula": "Yb3O4Br", "space_group": "Cmcm", "property": "Bader charges", "method": {"name": "r²SCAN, with Bader's analysis of the density", "program": "our DFT code", "known_error": "In our tests on over 100 crystals, our DFT code's and VASP's mean charges of an element differed by 0.01 e in the median, and by about 0.3 e at most, in perchlorates, where our DFT code's match a calculation with all the electrons."}, "notes": ["A Bader charge is not an oxidation state: in a salt it's usually smaller, and in an alloy it also counts how the atoms share the space.", "Our own script averages the atoms' charges, and gives any maximum of the density on a bond between two like atoms of a non-metal or metalloid to those atoms.", "The values leave out spin–orbit coupling.", "The remaining notes are on the crystal's structure and ground state.", "r²SCAN binds trivalent Yb too weakly, by about 0.6 eV for each Yb atom beyond its usual error, and divalent YbCl₂ by 0.4, in our tests against measurement. It also puts Yb's filled 4f levels too high, which narrows the gap of a compound of divalent Yb or closes it.", "Beside the open 4f shell of trivalent Ce, Eu or Yb, the gap in r²SCAN usually opens at the 4f levels, and was 4 to 8 times too narrow in our tests on five oxides.", "r²SCAN can choose the wrong magnetic order, or give one to a crystal that really has none."], "caution": "The crystal's structure or ground state is in some doubt; see the notes after the results.", "values": {"mean_charges_e": {"Yb": 2.13, "O": -1.4, "Br": -0.79}, "mean_basin_volumes_Å3": {"Yb": 13.1, "O": 14.7, "Br": 32.8}}, "structure": {"cell": {"a": 3.992, "b": 11.538, "c": 11.362}, "sites": [["Yb", "4c", 0, 0.3796, 0.25], ["Yb", "8f", 0, 0.3165, 0.6023], ["O", "4c", 0, 0.5656, 0.25], ["O", "4c", 0, 0.8076, 0.25], ["O", "8f", 0, 0.2694, 0.0895], ["Br", "4a", 0, 0, 0]], "relaxed_in": "r²SCAN", "starting_structure": "a guess, made by putting other elements into another crystal's structure, and relaxing or resizing it with learned potentials"}, "ground_state": {"method": "r²SCAN", "program": "our DFT code", "energy_above_hull_meV_per_atom": 20, "magnetic_order": "ferromagnetic", "kind_of_order_is_decided_in_this_method": false}, "notes_on_the_results": {"notes": ["The remaining notes are on the crystal's structure and ground state.", "The magnetic order is undecided, since the lowest states are too close to rank with confidence."]}, "run_times": {"this_property": ["Our DFT code, r²SCAN single point with Bader charges (16 atoms, 180 k-points, spin-polarised): 40 s on 16 vCPUs (Intel Xeon)."]}}